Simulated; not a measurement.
{"formula": "In2(BF4)F", "space_group": "Cm", "property": "band gap", "method": {"name": "HSE06, without phonons or spin–orbit coupling, but for the values that name the coupling", "program": "dft", "known_error": "In our tests on 31 oxides and halides of Zn, Cd, Ga, In, Ge, Sn or Sb, HSE06's gap was nearly always narrower than the measured one, by 0.55 eV on average."}, "notes": ["Coordinates of k are in the reciprocal axes of the conventional cell."], "values": {"band_gap_eV": 1.5, "gap_type": "direct", "valence_top_at": "zone-boundary point k = (0, 1, 0.5)", "conduction_bottom_at": "zone-boundary point k = (0, 1, 0.5)", "least_direct_gap_eV": 1.5, "band_gap_with_spin_orbit_eV": 1.52}, "structure": {"cell": {"a": 5.496, "b": 8.391, "c": 5.816, "beta": 104.47}, "sites": [["In", "4b", 0, 0.2232, 0], ["B", "2a", 0.3703, 0, 0.4653], ["F", "2a", 0.1222, 0, 0.3071], ["F", "2a", 0.5452, 0, 0.3303], ["F", "2a", 0.9545, 0, 0.8119], ["F", "4b", 0.3922, 0.1382, 0.6023]], "relaxed_in": "r²SCAN+rVV10", "starting_structure": "a calculated one from the Alexandria database"}, "ground_state": {"method": "r²SCAN+rVV10", "program": "dft", "energy_above_hull_meV_per_atom": 38, "band_gap_eV": 1.16, "magnetic_order": "none"}, "notes_on_the_results": {"notes": ["The valence bands are as high at the zone-boundary point k = (0, 1, 0), to within 0.01 eV.", "The gap with spin–orbit coupling is HSE06's, plus the 0.02 eV that the coupling adds to the gap in r²SCAN on this structure."]}, "run_times": {"this_property": ["HSE06 single point with band energies (8 atoms, 135 k-points, bands at 3 k-points): 19 s on 16 vCPUs (AMD EPYC).", "r²SCAN single point, 2 runs (8 atoms): 9 s (84 k-points) and 15 s (288 k-points) on 4 vCPUs (AMD EPYC).", "r²SCAN single point with band energies, 2 runs (8 atoms, 84 k-points): 8 s (bands at 26 k-points) and 17 s (bands at 150 k-points) on 4 vCPUs (AMD EPYC).", "r²SCAN+SOC single point with band energies (8 atoms, 84 k-points, with a search for the band edges over many further k-points): 15 s on 16 vCPUs (AMD EPYC).", "Together these used 12 vCPU-minutes.", "Of these, the runs added for a study of the band edges with spin–orbit coupling (methods run: r²SCAN, r²SCAN+SOC) used 7.3 vCPU-minutes.", "A calculation may also rest on runs that weren't added for it."]}}